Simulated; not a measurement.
{"formula": "LaAgSi2", "space_group": "P2_1/m", "property": "Bader charges", "method": {"name": "r²SCAN, with Bader's analysis of the density", "program": "our DFT code", "known_error": "In our tests on over 100 crystals, our DFT code's and VASP's mean charges of an element differed by 0.01 e in the median, and by about 0.3 e at most, in perchlorates, where our DFT code's match a calculation with all the electrons."}, "notes": ["Sites are numbered by element in the order of the structure's list, and are given only where an element's atoms differ by 0.05 e or more.", "A Bader charge is not an oxidation state: in a salt it's usually smaller, and in an alloy it also counts how the atoms share the space.", "Our own script averages the atoms' charges, and gives any maximum of the density on a bond between two like atoms of a non-metal or metalloid to those atoms.", "Electrons between the atoms, as in an electride, count as an atom's unless the density has a maximum there."], "values": {"mean_charges_e": {"La": 1.46, "Ag": -0.4, "Si": -0.53}, "charges_of_unlike_sites_e": {"Si1": -0.77, "Si2": -0.29}, "mean_basin_volumes_Å3": {"La": 22.7, "Ag": 20.4, "Si": 20.3}}, "structure": {"cell": {"a": 4.583, "b": 4.032, "c": 9.179, "beta": 99.66}, "sites": [["La", "2e", 0.0589, 0.25, 0.1913], ["Ag", "2e", 0.4072, 0.25, 0.6505], ["Si", "2e", 0.4727, 0.25, 0.9302], ["Si", "2e", 0.8511, 0.25, 0.5162]], "relaxed_in": "r²SCAN", "starting_structure": "a calculated one from the Alexandria database"}, "ground_state": {"method": "r²SCAN", "program": "our DFT code", "energy_above_hull_meV_per_atom": 77, "magnetic_order": "none"}, "notes_on_the_results": {"notes": ["The remaining notes are on the crystal's structure and ground state.", "The crystal lies 77 meV per atom above another structure of this formula, one from the Materials Project in space group Cmcm."]}, "run_times": {"this_property": ["Our DFT code, r²SCAN single point with Bader charges (8 atoms, 528 k-points): 10 s on 16 vCPUs (Intel Xeon)."]}}